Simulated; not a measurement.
{"formula": "Y2Pt3AgGa4", "space_group": "P-4m2", "property": "plasma frequency and Fermi velocity", "method": {"name": "r²SCAN", "program": "The DFT code and BoltzTraP2 26.3.1", "known_error": "In our tests on 28 metals, its plasma frequencies missed the measured ones by 13% in the median and were mostly too high, most of all in the magnets Fe and FeSn, at 1.7 and 2.6 times the measured."}, "notes": ["BoltzTraP2 interpolated the bands from 276 irreducible k-points. The sums over the Fermi surface are at 300 K, without spin–orbit coupling. The plasma frequency is Drude's, unscreened. All electrons are taken to have one mean free path λ, which isn't calculated. Correlations that make electrons heavier are left out."], "structure": {"cell": {"a": 4.201, "c": 10.578}, "sites": [["Y", "2g", 0, 0.5, 0.2604], ["Pt", "1a", 0, 0, 0], ["Pt", "2g", 0, 0.5, 0.6337], ["Ag", "1b", 0.5, 0.5, 0], ["Ga", "1c", 0.5, 0.5, 0.5], ["Ga", "1d", 0, 0, 0.5], ["Ga", "2g", 0, 0.5, 0.863]], "relaxed_in": "r²SCAN", "starting_structure": "a calculated one from the Alexandria database"}, "values": {"plasma_frequency_eV": 4.7, "rms_fermi_velocity_1e5_m_per_s": 5.7, "resistivity_times_mean_free_path_1e-16_ohm_m2": 13.4, "lowest_plasma_frequency_eV": 2.71, "highest_plasma_frequency_eV": 5.43, "resistivity_times_mean_free_path_along_best_axis_1e-16_ohm_m2": 10.1, "resistivity_times_mean_free_path_along_worst_axis_1e-16_ohm_m2": 37.9}, "ground_state": {"method": "r²SCAN", "program": "dft", "energy_above_hull_meV_per_atom": 45, "magnetic_order": "none"}, "notes_on_the_results": {"notes": ["The plasma frequency is 5.43 eV in the ab plane and 2.71 along c, with a root mean square of 4.70. On their own k-mesh, these sums have 0.49 states per eV and atom at the Fermi level.", "The resistivity times λ is 10.1 × 10⁻¹⁶ Ω m² in the ab plane and 37.9 along c, with a harmonic mean of 13.4."]}, "run_times": {"this_property": ["r²SCAN single point with band energies (10 atoms, 256 k-points, bands at 50 k-points): 21 s on 4 vCPUs (AMD EPYC).", "r²SCAN single point with band energies, 4 runs (10 atoms, 256 k-points): from 14 s (bands at 126 k-points) to 28 s (bands at 320 k-points) on 16 vCPUs (AMD EPYC), summing to 88 s.", "BoltzTraP2, band interpolation and Boltzmann transport, 3 runs (10 atoms, 9 bands): from 5 s (126 irreducible k-points) to 7 s (276 irreducible k-points) on 4 vCPUs (Intel Xeon), summing to 18 s.", "Together these used 26 vCPU-minutes."]}}